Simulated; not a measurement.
{"formula": "AgNiFeF6", "space_group": "P-31c", "property": "relaxed structure and formation energy", "method": {"name": "r²SCAN+U (U = 2.4 eV on Ni and 2.5 eV on Fe)", "program": "dft", "known_error": "On oxides and halides with a U in our tests, it missed measured formation enthalpies by 0.03 eV per atom and volumes by 1% on average. Its competing phases and elements may have used any of our builds. Put on one zero, their energies agreed within 0.13 meV per atom in nine of ten, but about one magnetic run in fifty ended in another state."}, "notes": ["A learned potential took the relaxation's first steps, and DFT finished it. No distortion of lower symmetry was looked for, except any that an order of spins or orbitals brings, so the crystal may be unstable against one.", "The hull is built from a list of measured and predicted phases of these elements, in the same method. Most of those were relaxed by a learned potential and then loosely by DFT, which in a few left the potential's cell as it was.", "The energies of the metals with a U, and of O₂, F₂ and Cl₂, each have a shift that is fitted to measured formation enthalpies.", "In our tests on fluorides of Cr and Co, the method favoured the metal's higher valence by about 0.2 eV per metal atom, which bears on the energy above the hull.", "The formation energy is relative to fcc Ag, Ni's fitted energy, Fe's fitted energy and F₂'s fitted energy.", "Our list of phases has no other structure of this formula, so none was compared.", "In our tests on five chlorides and bromides, the gap in r²SCAN with a U was up to 1.5 eV too narrow. We have tested no fluoride, whose gap may be several eV too narrow.", "r²SCAN+U can choose the wrong magnetic order, or give one to a crystal that really has none."], "caution": "Some of these results are doubtful; see the notes after them.", "values": {"formation_energy_eV_per_atom": -2.18, "energy_above_hull_meV_per_atom": 34, "band_gap_eV": 1.83, "gap_is_direct": false, "least_direct_gap_eV": 1.86, "density_g_per_cm3": 4.55, "volume_Å3_per_atom": 13.65, "magnetic_order": "antiferromagnetic", "kind_of_order_is_decided_in_this_method": false, "net_moment_μB_per_formula_unit": 0.0, "dimensions_of_bonding": 3, "is_polar": false, "nearest_neighbours_Å": {"Fe–F": 1.95, "Ni–F": 2.01, "Ag–F": 2.45}, "neighbours": {"Ag": "6 F at 2.45 Å [AgF₆ octahedron]", "Ni": "6 F at 2.01 Å [NiF₆ octahedron, angles 78 to 95°]", "Fe": "6 F at 1.95 Å [FeF₆ octahedron, angles 81 to 94°]", "F": "1 Fe at 1.95 Å, 1 Ni at 2.01 Å (Fe–F–Ni 101°) and 1 Ag at 2.45 Å"}, "shortest_distances_of_other_pairs_Å": {"Ni–Fe": 3.05, "Ag–Ni": 3.97, "Ag–Fe": 3.97}, "lowest_mixture_of_other_formulas": [{"formula": "Ag2FeF5", "space_group": "Immm", "share_of_atoms": 0.444, "formation_energy_eV_per_atom": -1.932, "structure_is_by_analogy": true}, {"formula": "NiF2", "space_group": "P4_2/mnm", "share_of_atoms": 0.333, "formation_energy_eV_per_atom": -2.309, "structure_is_from": "the Materials Project"}, {"formula": "FeF3", "space_group": "R-3c", "share_of_atoms": 0.222, "formation_energy_eV_per_atom": -2.638, "structure_is_from": "the Materials Project"}], "energy_above_that_mixture_meV_per_atom": 34}, "structure": {"cell": {"a": 5.275, "c": 10.195}, "sites": [["Ag", "2b", 0, 0, 0], ["Ni", "2c", "1/3", "2/3", 0.25], ["Fe", "2d", "2/3", "1/3", 0.25], ["F", "12i", 0.0086, 0.3745, 0.6457]], "relaxed_in": "r²SCAN+U (U = 2.4 eV on Ni and 2.5 eV on Fe)", "before_relaxation": {"source": "a calculated one from the Alexandria database", "space_group": "P-31c", "cell": {"a": 5.334, "c": 10.417}, "sites": [["Ag", "2b", 0, 0, 0], ["Ni", "2c", "1/3", "2/3", 0.25], ["Fe", "2d", "2/3", "1/3", 0.25], ["F", "12i", 0.0095, 0.3752, 0.6466]]}}, "notes_on_the_results": {"notes": ["Through its 6 F, Ag shares corners with 6 Ni and 6 Fe. Through its 6 F, Ni shares edges with 3 Fe, and corners with 6 Ag. Through its 6 F, Fe shares edges with 3 Ni, and corners with 6 Ag.", "The magnetic order is undecided, since the lowest states are too close to rank with confidence.", "Occupations of the d shells' natural orbitals, out of 1 for each spin, with U = 2.5 eV on Fe and 2.4 eV on Ni: Ni, majority 1.00 × 5 and minority 1.00 × 3, 0.10 × 2; Fe, majority 0.99 × 5 and minority 0.21 × 2, 0.09 × 2, 0.07.", "The band gap is indirect, from a point near k = (0.34, 0.32, 0.27) to Γ. The least direct gap lies at a point near k = (0.34, 0.32, 0.27). Here k is in the reciprocal axes of the conventional cell."]}, "run_times": {"relaxation_and_ground_state": ["The learned potential PET-OMat, first guess at the structure, which DFT may not use (18 atoms): 7 s on 4 vCPUs (Intel Xeon).", "r²SCAN+U single point, 11 runs (18 atoms): from 12 s (48 k-points, light settings) to 24 s (100 k-points, spin-polarised, light settings) on 4 vCPUs (AMD EPYC), summing to 3.3 min.", "r²SCAN+U single point, 11 runs (spin-polarised): from 12 s (36 atoms, 50 k-points, light settings) to 34 s (36 atoms, 48 k-points, light settings) on 16 vCPUs (AMD EPYC), summing to 3.4 min.", "r²SCAN+U relaxation, 3 runs (18 atoms, spin-polarised): from 11 s (48 k-points, 7 steps) to 37 s (196 k-points, 6 steps) on 16 vCPUs, summing to 84 s.", "r²SCAN+U single point with band energies, 3 runs (18 atoms, 196 k-points, spin-polarised): from 21 s (bands at 35 k-points) to 25 s (bands at 36 k-points) on 16 vCPUs (AMD EPYC), summing to 70 s.", "Together these used 1.8 vCPU-hours."]}}